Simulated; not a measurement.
{"formula": "Ba2Cu2O5", "space_group": "Pna2_1", "property": "electronic permittivity and Born charges", "method": {"name": "HSE06 perturbation theory, with the ions held, on the structure from r²SCAN", "program": "dft", "known_error": "In our tests of HSE06 on 19 crystals without moments, the electronic permittivity was typically 2% from the measured one, and at worst 35% too low."}, "notes": ["The indices and the reflectance, at normal incidence, hold well below the gap and above the vibrations, and the polarisability is by Clausius and Mossotti's relation. A single permittivity is a mean over directions, and the single index and the reflectance follow from the mean electronic permittivity. The principal indices are listed lowest first, and the birefringence is their spread.", "Tensors have x along a and y in the plane of a and b, and a Born tensor is that of the atom at its site's listed position, with a row for each direction of the field. An element's sites are numbered in the structure's order.", "The structure's stability wasn't tested in HSE06.", "The remaining notes are on the crystal's structure and ground state.", "In our tests on oxides and fluorides of Cu or Ag that is beyond divalent, the gap in r²SCAN was typically 45 to 65% narrower than HSE06's, which may itself be too wide."], "caution": "Some of these results are doubtful; see the notes after them.", "structure": {"cell": {"a": 10.596, "b": 4.125, "c": 13.91}, "sites": [["Ba", "4a", 0.0434, 0.1818, 0], ["Ba", "4a", 0.2088, 0.171, 0.3227], ["Cu", "4a", 0.0126, 0.3406, 0.708], ["Cu", "4a", 0.2346, 0.1569, 0.6188], ["O", "4a", 0.044, 0.6642, 0.331], ["O", "4a", 0.0819, 0.3274, 0.5865], ["O", "4a", 0.1255, 0.4425, 0.1624], ["O", "4a", 0.164, 0.1617, 0.7405], ["O", "4a", 0.2085, 0.672, 0.9964]], "relaxed_in": "r²SCAN", "starting_structure": "a calculated one from the Materials Project"}, "values": {"electronic_permittivity": 4.28, "refractive_index": 2.07, "principal_refractive_indices": [1.787, 2.12, 2.267], "birefringence": 0.48, "reflectance_below_the_gap": 0.121, "electronic_polarisability_Å3_per_formula_unit": 18.9, "electronic_permittivity_tensor": [[5.14, 0, 0], [0, 3.19, 0], [0, 0, 4.49]], "born_charges_e": [{"site": "Ba1", "mean": 2.81, "tensor": [[2.47, 0.02, -0.25], [0.26, 2.89, 0.29], [0.34, -0.02, 3.08]]}, {"site": "Ba2", "mean": 2.82, "tensor": [[2.48, -0.03, -0.24], [-0.16, 2.88, -0.33], [0.33, -0.2, 3.09]]}, {"site": "Cu1", "mean": 1.68, "tensor": [[2.79, -1.15, -0.44], [-0.45, 0.58, 0], [-0.68, 0.05, 1.67]]}, {"site": "Cu2", "mean": 1.7, "tensor": [[2.86, -1.11, -0.44], [-0.43, 0.57, -0.03], [-0.72, 0.01, 1.66]]}, {"site": "O1", "mean": -2.06, "tensor": [[-1.7, -0.08, -0.46], [-0.15, -1.61, 0.16], [-0.3, -0.14, -2.87]]}, {"site": "O2", "mean": -1.52, "tensor": [[-2.04, 0.45, -0.08], [0.08, -1.18, -0.02], [0.09, -0.1, -1.34]]}, {"site": "O3", "mean": -1.82, "tensor": [[-3.12, 0, 0.93], [-0.02, -1.33, -0.01], [0.05, 0, -1.0]]}, {"site": "O4", "mean": -1.55, "tensor": [[-2.06, 0.44, -0.07], [0.08, -1.22, 0], [0.08, -0.06, -1.38]]}, {"site": "O5", "mean": -2.06, "tensor": [[-1.68, 0.1, -0.46], [0.07, -1.57, -0.1], [-0.33, 0.01, -2.92]]}]}, "ground_state": {"method": "r²SCAN", "program": "dft", "energy_above_hull_meV_per_atom": 28, "magnetic_order": "none"}, "notes_on_the_results": {"notes": ["Where the gap without exact exchange is narrow or closed, as it is here, HSE06's electronic permittivity can be far off.", "The remaining notes are on the crystal's structure and ground state.", "Learned potentials relaxed some other structures of this formula and put them higher, and DFT didn't calculate them, so one may still be lower."]}, "run_times": {"this_property": ["HSE06 single point (36 atoms, 12 k-points): 55 s on 16 vCPUs (AMD EPYC).", "HSE06 DFPT permittivity and Born charges with their ground state (36 atoms, 12 k-points, further k-points of its own for the field's response): 5.3 min on 32 vCPUs (Intel Xeon).", "Together these used 3.1 vCPU-hours."]}}